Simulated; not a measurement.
{"material": "amorphous SiO₂/largely crystalline HfO₂ with an oxide layer of 75% Al and 25% Ge", "family": "dipole layers between amorphous silica and largely crystalline hafnia", "design": {"dopant": "Ge", "codopant": "Al", "share": 75}, "added_cations_1e14_per_cm2": {"Al": 5.44, "Ge": 1.81}, "method": "Learned potentials made this structure. NEP89 quenched the two films, and PET-MAD relaxed them, and then, with every mass set to 25 u, melted the middle of the stack at 5000 K, held it at 3200 K for 4.5 ps, cooled it to 1400 K in 9 ps and then to 100 K, and relaxed it. r²SCAN at 500 eV (PAW, Γ point, dipole correction) then relaxed it for up to 12 steps, towards 0.12 eV/Å. Atoms tagged 0 stayed where the potentials put them, and those tagged 2 moved as one body. The undoped stacks' and crystalline oxides' values were calculated beforehand in the DFT code, with the same PAW files. A threshold shift is the vacuum step of a blank, which is the same stack with a layer of HfO₂, less this stack's.", "check_against_measurements": "This method missed its check: for six elements, differences between mean shifts were 0.32 V off, where 0.25 was allowed and predicting no change gives 0.44. That supports a large change's direction, and not its size. The other quantities are unchecked. Measured with Al alone, in other stacks: +40 mV for each 10¹⁴/cm² (Suarez-Segovia et al., IEEE Electron Device Letters), and +0.12 V for 0.56 nm of its oxide (Zheng et al., IEEE Transactions on Electron Devices, 2022). No measured shift was compared for Ge.", "limits": "There is no silicon channel, gate metal or fixed charge, and the layer was put at the interface by hand. The potentials have no explicit long-range electrostatics. PET-MAD's energies favour large dipoles more than r²SCAN's do, so it probably exaggerates differences between layers. The slab's free faces can set its gap. The melt's height is fixed by an assumed volume for each oxide, which the added thickness mostly repeats.", "note": "This is one small glass. Its step scatters from glass to glass by 0.6 to 1.2 V, depending on the layer, so only the mean of many is a prediction. A state's shares are as the DFT code divides it among the atoms, and another division would give other shares.", "zero_of_the_shifts": "The blank only adds HfO₂ to HfO₂, which should shift nothing, yet its vacuum step lies 0.26 ± 0.05 V from that of the stack with no layer, for an unknown cause. So the zero of these shifts is unsure by about that much, and those from the blank were mostly more negative than the measured ones.", "threshold_shift_of_all_cells_V": {"mean": 0.224, "standard_error": 0.083, "cells": 125, "mean_from_the_stack_with_no_layer": 0.476}, "r2SCAN": {"vacuum_step_hafnia_less_silica_eV": -1.512, "slab_gap_eV": 4.342, "highest_filled_state_shares": {"O": 0.95, "Si": 0.0, "Hf": 0.03, "Al": 0.02, "Ge": 0.0}, "lowest_empty_state_shares": {"O": 0.4, "Si": 0.0, "Hf": 0.59, "Al": 0.01, "Ge": 0.0}, "threshold_shift_V": 0.05, "largest_force_left_eV_per_angstrom": 0.09, "dopants": {"Al": {"effective_coordination_number": 4.21, "oxygen_bond_angstrom": 1.811, "share_of_its_oxygens_on_Si": 0.28, "share_of_its_oxygens_on_Hf": 0.72}, "Ge": {"effective_coordination_number": 3.82, "oxygen_bond_angstrom": 1.756, "share_of_its_oxygens_on_Si": 0.14, "share_of_its_oxygens_on_Hf": 0.57}}, "Si_O_Si_bridges": 43, "oxygens_on_one_Si": 10, "O_O_bonds": 0}, "structure_from_the_learned_potentials": {"cell_angstrom": [10.5, 10.5, 29.0], "elements": "O Si O O O O O O O O O O O Si Si Si O O Si Si O O O O Si Si O Si Si O Si O Si O O O O Si O Si Si O O O Si O O O O O Si O O O O O O O Si O Si O Si O O Si Si Si Si O O O Hf O O Hf Hf O O O O O O O O O O O O Hf O O O Hf O Hf O O O O O O Hf O Hf O O Hf Hf Hf O O Hf O O O Hf Hf O O O O Hf O Hf Hf O Hf O Hf O Hf O O Hf Hf O O O Hf O O O Hf O O Al Al O O Ge O Ge Al O O O Al O O O O Al O Al", "tags": "011001110001000011001101111100011001001110000010100101100001111000110011111211222221112122211112112122211122112122221122112121221122211222111212111111111111111111111", "positions_angstrom": [[9.02, 7.674, 6.231], [9.978, 8.385, 11.464], [3.216, 7.462, 10.857], [6.569, 7.898, 8.841], [5.704, 0.952, 7.883], [9.746, 2.65, 13.928], [7.816, 5.817, 12.267], [2.518, 1.741, 9.896], [7.184, 9.766, 6.293], [5.627, 4.313, 5.665], [6.888, 3.154, 7.55], [1.747, 5.304, 10.471], [9.786, 10.264, 6.191], [10.114, 6.482, 6.569], [3.222, 9.884, 6.511], [6.782, 3.162, 5.922], [10.442, 9.926, 11.712], [4.607, 4.652, 15.385], [4.653, 4.762, 6.931], [9.652, 3.538, 6.206], [5.724, 6.038, 10.55], [2.264, 9.025, 12.717], [3.261, 10.345, 8.063], [5.711, 2.676, 9.941], [6.232, 5.646, 12.056], [1.933, 6.853, 10.079], [2.134, 9.724, 10.231], [1.157, 10.219, 12.779], [9.175, 4.836, 8.828], [6.327, 1.685, 5.431], [5.993, 0.391, 6.359], [6.911, 10.077, 10.353], [3.118, 8.998, 11.318], [0.166, 2.249, 6.064], [3.303, 5.57, 6.506], [10.426, 5.187, 12.59], [5.41, 5.811, 7.897], [2.508, 6.942, 6.923], [4.501, 9.782, 11.364], [5.394, 2.719, 11.535], [7.679, 8.896, 9.536], [2.224, 7.022, 8.516], [3.272, 8.268, 6.431], [9.987, 6.098, 8.161], [8.67, 9.215, 6.722], [1.891, 0.118, 5.89], [8.591, 8.198, 10.684], [4.352, 3.371, 7.767], [5.97, 1.316, 12.158], [10.084, 5.055, 5.759], [0.534, 0.724, 6.593], [9.772, 4.363, 10.221], [1.067, 7.062, 6.212], [1.113, 3.146, 11.623], [5.989, 4.029, 12.23], [8.748, 9.251, 8.343], [8.274, 3.358, 5.35], [9.363, 3.619, 7.789], [5.638, 2.512, 8.356], [3.806, 2.812, 11.848], [6.028, 10.222, 11.737], [5.511, 6.638, 13.083], [0.516, 4.558, 11.193], [4.597, 10.316, 5.791], [0.81, 0.624, 8.223], [6.348, 6.304, 9.097], [2.39, 2.199, 11.447], [4.92, 5.942, 16.28], [2.168, 0.381, 9.113], [7.698, 5.417, 9.092], [6.538, 9.308, 12.944], [0.568, 7.533, 10.645], [7.278, 7.472, 18.286], [7.831, 7.609, 14.624], [8.613, 8.861, 17.78], [2.052, 0.778, 23.218], [9.372, 8.944, 14.951], [8.849, 0.193, 15.516], [3.801, 7.177, 23.649], [3.801, 9.984, 23.59], [7.3, 9.986, 23.598], [7.303, 1.927, 23.648], [3.802, 4.734, 23.595], [9.4, 1.168, 18.567], [5.518, 3.141, 18.354], [3.683, 3.703, 20.042], [9.042, 4.781, 21.642], [5.613, 8.608, 17.942], [9.051, 7.502, 21.834], [9.051, 0.78, 23.22], [5.55, 10.029, 21.636], [0.01, 7.737, 15.995], [5.108, 9.954, 15.232], [5.422, 10.032, 19.469], [0.442, 9.314, 19.889], [2.052, 6.028, 23.222], [7.328, 6.049, 19.728], [6.078, 5.844, 17.442], [9.041, 10.029, 21.636], [0.588, 2.066, 16.199], [7.3, 4.736, 23.603], [5.551, 4.78, 21.641], [5.553, 0.779, 23.221], [1.423, 6.156, 19.218], [5.585, 4.853, 19.495], [3.464, 8.868, 19.905], [3.802, 1.925, 23.648], [0.303, 3.365, 22.122], [0.384, 2.463, 18.057], [3.667, 2.143, 18.545], [2.049, 4.776, 21.639], [9.786, 7.873, 13.029], [3.804, 8.614, 22.119], [2.053, 2.25, 21.83], [5.552, 7.502, 21.836], [2.049, 10.025, 21.635], [5.229, 1.301, 15.872], [9.014, 4.858, 19.487], [0.3, 9.984, 23.587], [0.303, 7.177, 23.648], [7.077, 0.662, 19.36], [0.333, 3.739, 19.952], [0.302, 8.614, 22.118], [6.956, 1.991, 16.346], [7.302, 3.37, 22.125], [9.031, 9.922, 19.4], [7.303, 7.178, 23.65], [3.803, 3.365, 22.122], [2.972, 8.671, 17.171], [7.479, 2.263, 18.224], [0.304, 1.925, 23.647], [9.05, 6.031, 23.225], [5.554, 2.252, 21.836], [3.433, 5.979, 17.024], [2.896, 7.299, 18.615], [5.553, 6.03, 23.226], [9.052, 2.253, 21.834], [0.301, 4.735, 23.593], [7.261, 8.718, 19.988], [2.695, 4.186, 16.098], [9.018, 6.203, 17.835], [2.052, 7.499, 21.832], [2.216, 3.593, 18.132], [7.301, 8.619, 22.122], [4.853, 0.563, 17.679], [3.888, 0.798, 20.01], [4.543, 8.887, 16.508], [2.159, 10.236, 19.859], [3.567, 2.339, 16.333], [4.3, 6.296, 19.554], [10.122, 6.118, 16.464], [0.427, 10.338, 14.221], [0.088, 4.134, 14.048], [8.812, 6.425, 13.483], [7.459, 3.562, 19.96], [1.784, 4.148, 14.339], [1.745, 1.095, 18.776], [10.093, 1.31, 15.004], [2.018, 1.032, 12.486], [9.05, 3.574, 17.945], [5.148, 7.42, 15.551], [9.473, 5.404, 14.863], [6.123, 7.964, 14.03], [0.808, 4.938, 16.697], [2.008, 4.582, 19.757]]}, "structure_after_r2SCAN": {"cell_angstrom": [10.5, 10.5, 29.0], "elements": "O Si O O O O O O O O O O O Si Si Si O O Si Si O O O O Si Si O Si Si O Si O Si O O O O Si O Si Si O O O Si O O O O O Si O O O O O O O Si O Si O Si O O Si Si Si Si O O O Hf O O Hf Hf O O O O O O O O O O O O Hf O O O Hf O Hf O O O O O O Hf O Hf O O Hf Hf Hf O O Hf O O O Hf Hf O O O O Hf O Hf Hf O Hf O Hf O Hf O O Hf Hf O O O Hf O O O Hf O O Al Al O O Ge O Ge Al O O O Al O O O O Al O Al", "tags": "011001110001000011001101111100011001001110000010100101100001111000110011111211222221112122211112112122211122112122221122112121221122211222111212111111111111111111111", "positions_angstrom": [[9.02, 7.674, 6.231], [10.003, 8.351, 11.461], [3.246, 7.445, 10.834], [6.569, 7.898, 8.841], [5.704, 0.952, 7.883], [9.822, 2.558, 13.929], [7.863, 5.777, 12.246], [2.527, 1.733, 9.901], [7.184, 9.766, 6.293], [5.627, 4.313, 5.665], [6.888, 3.154, 7.55], [1.777, 5.285, 10.483], [9.786, 10.264, 6.191], [10.114, 6.482, 6.569], [3.222, 9.884, 6.511], [6.782, 3.162, 5.922], [10.473, 9.888, 11.72], [4.715, 4.6, 15.38], [4.653, 4.762, 6.931], [9.652, 3.538, 6.206], [5.74, 6.009, 10.554], [2.312, 8.994, 12.7], [3.261, 10.345, 8.063], [5.723, 2.649, 9.942], [6.278, 5.59, 12.044], [1.956, 6.832, 10.077], [2.15, 9.718, 10.228], [1.198, 10.173, 12.78], [9.175, 4.836, 8.828], [6.327, 1.685, 5.431], [5.993, 0.391, 6.359], [6.94, 10.061, 10.359], [3.15, 8.98, 11.295], [0.166, 2.249, 6.064], [3.303, 5.57, 6.506], [10.454, 5.129, 12.612], [5.41, 5.811, 7.897], [2.508, 6.942, 6.923], [4.529, 9.766, 11.346], [5.426, 2.67, 11.538], [7.696, 8.88, 9.537], [2.224, 7.022, 8.516], [3.272, 8.268, 6.431], [9.987, 6.098, 8.161], [8.67, 9.215, 6.722], [1.891, 0.118, 5.89], [8.615, 8.175, 10.676], [4.352, 3.371, 7.767], [6.001, 1.271, 12.165], [10.084, 5.055, 5.759], [0.534, 0.724, 6.593], [9.799, 4.367, 10.216], [1.067, 7.062, 6.212], [1.143, 3.126, 11.626], [6.044, 3.975, 12.22], [8.748, 9.251, 8.343], [8.274, 3.358, 5.35], [9.363, 3.619, 7.789], [5.638, 2.512, 8.356], [3.838, 2.771, 11.857], [6.058, 10.178, 11.74], [5.551, 6.553, 13.093], [0.541, 4.535, 11.193], [4.597, 10.316, 5.791], [0.81, 0.624, 8.223], [6.348, 6.304, 9.097], [2.415, 2.174, 11.456], [5.023, 5.894, 16.271], [2.168, 0.381, 9.113], [7.698, 5.417, 9.092], [6.563, 9.233, 12.926], [0.587, 7.505, 10.632], [7.394, 7.407, 18.284], [7.916, 7.51, 14.6], [8.746, 8.779, 17.772], [2.189, 0.712, 23.22], [9.454, 8.839, 14.961], [8.895, 0.086, 15.476], [3.938, 7.111, 23.652], [3.938, 9.918, 23.593], [7.437, 9.92, 23.601], [7.44, 1.861, 23.651], [3.939, 4.668, 23.598], [9.526, 1.079, 18.552], [5.646, 3.097, 18.373], [3.796, 3.639, 20.047], [9.179, 4.715, 21.644], [5.752, 8.57, 17.922], [9.187, 7.436, 21.837], [9.188, 0.714, 23.223], [5.687, 9.963, 21.639], [0.125, 7.62, 15.967], [5.204, 9.943, 15.256], [5.553, 9.974, 19.467], [0.583, 9.251, 19.886], [2.189, 5.963, 23.225], [7.451, 5.975, 19.727], [6.177, 5.796, 17.433], [9.178, 9.964, 21.639], [0.662, 1.946, 16.196], [7.436, 4.671, 23.606], [5.688, 4.715, 21.644], [5.69, 0.713, 23.224], [1.536, 6.088, 19.222], [5.709, 4.803, 19.5], [3.604, 8.796, 19.914], [3.938, 1.859, 23.651], [0.439, 3.299, 22.125], [0.501, 2.386, 18.047], [3.792, 2.087, 18.561], [2.186, 4.71, 21.642], [9.842, 7.807, 13.013], [3.94, 8.548, 22.122], [2.189, 2.184, 21.833], [5.689, 7.436, 21.839], [2.186, 9.959, 21.638], [5.361, 1.274, 15.902], [9.135, 4.782, 19.492], [0.436, 9.918, 23.59], [0.439, 7.111, 23.651], [7.227, 0.584, 19.398], [0.465, 3.664, 19.953], [0.439, 8.548, 22.121], [7.103, 1.939, 16.366], [7.439, 3.304, 22.128], [9.16, 9.843, 19.394], [7.44, 7.112, 23.653], [3.939, 3.3, 22.124], [3.107, 8.642, 17.194], [7.602, 2.185, 18.25], [0.44, 1.859, 23.65], [9.187, 5.965, 23.228], [5.691, 2.186, 21.839], [3.534, 5.939, 17.008], [3.001, 7.244, 18.611], [5.69, 5.964, 23.229], [9.189, 2.188, 21.837], [0.437, 4.669, 23.596], [7.398, 8.634, 19.986], [2.801, 4.123, 16.084], [9.116, 6.114, 17.828], [2.188, 7.433, 21.835], [2.34, 3.538, 18.123], [7.438, 8.553, 22.125], [5.03, 0.549, 17.716], [4.013, 0.729, 20.018], [4.664, 8.839, 16.498], [2.297, 10.173, 19.863], [3.684, 2.29, 16.356], [4.416, 6.236, 19.53], [10.212, 6.016, 16.458], [0.493, 10.253, 14.231], [0.162, 4.041, 14.057], [8.912, 6.321, 13.456], [7.589, 3.489, 19.975], [1.86, 4.064, 14.333], [1.87, 1.044, 18.801], [10.144, 1.212, 15.005], [2.037, 1.004, 12.493], [9.169, 3.494, 17.962], [5.258, 7.376, 15.546], [9.541, 5.305, 14.869], [6.216, 7.867, 14.006], [0.896, 4.828, 16.692], [2.126, 4.516, 19.754]]}, "run_times": ["melt and quench of 2 cells with the learned potential PET-MAD, 64 runs (165 atoms): 2,256 to 6,742 s each on 4 vCPUs (AMD EPYC, Intel Xeon).", "r²SCAN relaxation, 128 runs (165 atoms): 96 to 715 s each on 16 vCPUs (AMD EPYC, Intel Xeon).", "HSE06 single point, 4 runs (165 atoms): 383 to 537 s each on 16 vCPUs (AMD EPYC)."]}